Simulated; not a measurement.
{"material": "amorphous Ti₀.₆Ta₀.₄O₁.₈₉N₀.₂₁ on GaN", "family": "amorphous insulators on GaN and silicon carbide", "design": {"channel": "GaN", "host": "Ti", "guest": "Ta", "share": 0.4, "nitrogen": 0.1}, "what": "band alignment of amorphous Ti₀.₆Ta₀.₄O₁.₈₉N₀.₂₁ on GaN(0001)", "method": "The line-up is the mean of 10 stacks in r²SCAN, and the insulator's edges are the median of 6 vibrating cells in dielectric-dependent PBE0. All were quenched with the learned potential PET-MAD. The channel's edges are HSE06's, with spin–orbit coupling. The code is our DFT code, but for the channel's lattice and spin–orbit shift and the permittivity, which are VASP's. The interfaces are abrupt, with no interlayer. A stack has a gap if r²SCAN gives it over 0.3 eV at its one k-point. The others are averaged in, and the barriers are unsound if they are the majority. The optical permittivity is from r²SCAN in VASP.", "check_against_measurements": {"summary": "Barriers for holes were compared with 18 photoemission values from three groups, mostly of simple oxides on GaN. A change of insulator within one group's values was 0.63 eV off, against 1.03 eV for predicting no change, but among the metal oxides alone it was hardly better than predicting no change. Barriers for electrons failed the same check (1.6 eV off, no better than no change), and oxynitrides, the interface's own dipole and the other properties are unchecked.", "properties": {"barrier for holes": {"bar": "missed, with an error in a change of 0.63 eV, where 0.5 was allowed and predicting no change gives 1.03", "least_change_taken_as_resolved": "0.65 eV"}}, "failed": {"barrier for electrons": "an error in a change of 1.63 eV, against a bar of 0.50 and 1.60 for predicting no change"}}, "known_limit": "Against 12 measured cases on GaN and SiC, ten of this method's conduction edges were within about 0.8 eV, as often high as low. MgO's was about 3 eV too low, and that of an oxide of Al and Ti 1.5 eV too high. So a change in the barrier for electrons between insulators was no better than predicting none.", "caveats": ["By our own rule, a cell is partly crystallised if its cations' strongest Bragg peak is over half a perfect crystal's. Glassy ones have 0.15 to 0.4 of it, and some lie between.", "The hybrid's gaps of these glasses can miss those of real films by about 2 eV either way. Silica's is 9.9 eV against a measured 8.9 (Afanas'ev and Stesmans, 2000), and MgO's barriers on GaN are 2.3 eV for holes and 0.1 for electrons, against a measured 1.2 and 2.8 (Supardan and colleagues, 2019)."], "against_photoemission": "This very pair wasn't compared. In the check's TiO₂ on GaN, the insulator's conduction edge over the channel's valence edge is 0.53 eV above one group's measured value, and the barrier for holes is 0.34 eV above one group's measured value. Nitrogen moves the valence edge, and this design may miss by another amount.", "percent_of_stacks_with_a_gap": 90.0, "channel_gap_ev": 3.154, "values": {"electron_barrier_ev": 0.67, "hole_barrier_ev": 0.528, "insulator_gap_ev": 4.352, "density_g_cm3": 4.988, "optical_permittivity": 4.673}, "standard_errors_of_sampling": {"electron_barrier_ev": 0.099, "hole_barrier_ev": 0.113, "insulator_gap_ev": 0.14, "density_g_cm3": 0.071, "optical_permittivity": 0.079}, "partly_crystallised_but_counted_with_the_rest": {"stacks": "0 of 10", "cells_of_the_glass": "0 of 6"}, "definitions": "The barrier for holes is the channel's valence edge less the insulator's, and that for electrons is the insulator's conduction edge less the channel's. By our own rule, the glass's valence edge passes over one filled level for every 20 anions, which in oxides usually puts it 0.2 to 0.7 eV under the highest, and with nitrogen can put it further. Its conduction edge passes over up to as many empty levels that are spread over fewer than ten atoms.", "run_times": ["r²SCAN and HSE06 on the channel's crystal in our DFT code (4 atoms): 11 s on 16 vCPUs (Intel Xeon).", "melt, quench and vibrations of the glass with PET-MAD, 6 runs (102 atoms): 1,533 to 1,703 s each on 4 vCPUs (AMD EPYC).", "r²SCAN relaxation of the glass in our DFT code, 6 runs (102 atoms): 271 to 496 s each on 16 vCPUs (AMD EPYC, Intel Xeon).", "levels of the glass in our DFT code, once with HSE06 and twice with dielectric-dependent PBE0, 6 runs (102 atoms): 257 to 975 s each on 16 vCPUs (AMD EPYC, Intel Xeon).", "melt and quench of the insulator on the channel with PET-MAD, 10 runs (285 atoms): 601 to 1,487 s each on 16 vCPUs (AMD EPYC, Intel Xeon).", "r²SCAN relaxation of the stack in our DFT code, 10 runs (375 atoms): 484 to 1,054 s each on 16 vCPUs (AMD EPYC, Intel Xeon)."]}